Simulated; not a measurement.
{"formula": "CsCaP3O9", "space_group": "Pnma", "property": "orbital make-up of the electronic states", "method": {"name": "r²SCAN, with Löwdin's projections of the states", "program": "our DFT code", "known_error": "In our tests on 61 crystals, our DFT code and VASP agreed within 0.05 eV on a centre and 1 point on a share nine times in ten, but another choice of orbitals often changes a share by 10 to 60% of itself, and typically moves a centre by 0.1 eV, or by 0.3 for an early metal's d and 0.7 for a metal's p."}, "notes": ["Our DFT code projects the states on free atoms' orbitals, made orthogonal by Löwdin's method, and our own script averages over energy, so counts and shares are approximate.", "A shell's centre is the mean energy of the middle 80% of its filled states, over all its element's atoms, and its marks are the means around their 10% and 90% points. Its count includes its share of the bonds, so a formally empty shell has one too.", "What a shell has below the lowest energy that is counted, as in the 2s bands of N, O and F, is left out, so its count can be short.", "Energies are from the valence-band top, and states are counted down to −12 eV, or −17 for Cs 5p. A shell may have gaps between its marks, so its centre is a mean and needn't be a level. Weight in a distant band can pull a mark far out, and the centre too.", "The shares of the highest filled and the lowest empty state are means over any states that are degenerate with them. Those within 0.3 eV can differ, since a flatter band nearby can outweigh that state.", "The empty d shell of Ca is projected on for the shares, and not for the counts.", "The empty d shell of Cs isn't projected on, so the other atoms' shares take in part of that weight.", "The d shell of Ca is wide enough to take in part of the neighbours' states, so its weight in the filled states can be too high.", "These states are calculated without spin–orbit coupling, which would split Cs 5p.", "The remaining notes are on the crystal's structure and ground state.", "The gap in r²SCAN is typically 20 to 30% too narrow, by our tests."], "caution": "Some of these results are doubtful; see the notes after them.", "structure": {"cell": {"a": 9.978, "b": 7.581, "c": 12.726}, "sites": [["Cs", "4c", 0.1075, 0.25, 0.0861], ["Ca", "4c", 0.4874, 0.25, 0.7231], ["P", "4c", 0.2133, 0.25, 0.5423], ["P", "8d", 0.2498, 0.0526, 0.3517], ["O", "4c", 0.1122, 0.25, 0.6267], ["O", "4c", 0.2886, 0.25, 0.3146], ["O", "4c", 0.3593, 0.25, 0.5675], ["O", "8d", 0.1218, 0.0443, 0.8659], ["O", "8d", 0.1463, 0.5184, 0.2795], ["O", "8d", 0.1817, 0.0861, 0.4646]], "relaxed_in": "r²SCAN", "starting_structure": "a measured one from the Crystallography Open Database"}, "values": {"filled_shells": {"Cs 5p": {"electrons_per_atom": 6.0, "centre_eV": -5.46, "lower_mark_eV": -5.8, "upper_mark_eV": -4.3}, "P 3p": {"electrons_per_atom": 1.1, "centre_eV": -5.27, "lower_mark_eV": -9.6, "upper_mark_eV": -1.7}, "O 2p": {"electrons_per_atom": 5.1, "centre_eV": -2.54, "lower_mark_eV": -6.8, "upper_mark_eV": -0.3}}, "shares_within_0.3_eV_of_the_valence_band_top_percent": {"O 2p": 97, "Ca 3d": 1, "the rest": 2}, "shares_within_0.3_eV_of_the_conduction_band_bottom_percent": {"O 2p": 3, "P 3p": 2, "the rest": 95}, "shares_of_the_highest_filled_state_percent": {"O 2p": 98, "Ca 3d": 1, "the rest": 1}, "shares_of_the_lowest_empty_state_percent": {"O 2p": 2, "P 3p": 1, "the rest": 97}}, "ground_state": {"method": "r²SCAN", "program": "our DFT code", "energy_above_hull_meV_per_atom": 0, "magnetic_order": "none"}, "notes_on_the_results": {"notes": ["The highest energy at which Cs 5p holds most of the states is −5.42 eV, and the next band begins 0.05 eV above that.", "The rest of the states lies in shells that aren't named, such as most elements' outer s, or in no orbital, as between the atoms. At the conduction-band bottom it is so large that the named shells are a poor description. Most metals' empty p shells aren't projected on, so their neighbours' counts and shares take in part of that weight."]}, "run_times": {"this_property": ["Our DFT code, r²SCAN single point with density of states, 2 runs (56 atoms, 36 k-points, 240-point k-mesh for the density of states): 2.5 to 4.2 min each on 16 vCPUs.", "Of these, the runs added for the analysis of the shells (methods run: r²SCAN) used 40 vCPU-minutes.", "Of these, the runs added for the analysis of the band edges (methods run: r²SCAN) used 68 vCPU-minutes.", "A calculation may also rest on runs that weren't added for it."]}}